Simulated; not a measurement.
{"formula": "Ca2Bi2Se5", "space_group": "P-3m1", "property": "one free layer's structure and bands, and the energy to peel it off the crystal", "method": {"name": "r²SCAN+rVV10, with HSE06 for the gap that is marked so", "program": "dft", "known_error": "In our tests its exfoliation energies lay within the wide scatter of measurements for three crystals and 35% under the one measurement for a fourth, the gaps of 11 monolayers were on average a fifth narrower than tunnelling spectra give on a substrate (which itself narrows them), and the ionisation energies of three dichalcogenides were within 0.15 eV of the usual values on a substrate, so that with the narrow gaps their affinities came out 0.4 to 0.6 eV too large, while wide-gap BN's ionisation energy was 1.5 eV too small. Those tests were all without HSE06."}, "notes": ["The layer's other figures leave out spin–orbit coupling.", "The shortest contact between the crystal's layers is Se–Se.", "The layer was relaxed with about 14 Å of vacuum between its images, keeping its symmetry, and wasn't tested for distortions or unstable vibrations. Its cell is converged to about 0.3% by its stress, with any steps made between relaxations in fixed cells.", "The space group and the ground state are the bulk crystal's, as are the sizes of the errors in the later notes, though their warnings about the method hold for the layer too.", "The remaining notes are on the crystal's structure and ground state.", "The ground state's two gaps alone don't show whether spin–orbit coupling has inverted the bands.", "Without spin–orbit coupling, the gap in r²SCAN+rVV10 of a compound of Pb, Bi or Po can be far wider than the real one, as it is in PbTe and Bi₂Te₃.", "With spin–orbit coupling a gap in r²SCAN+rVV10 is usually too narrow, unless the bands are inverted, so it needn't be nearer the real one than the gap without."], "caution": "Some of these results are doubtful; see the notes after them.", "values": {"exfoliation_energy_meV_per_Å2": 18.0, "exfoliation_energy_meV_per_atom": 30, "layer_band_gap_eV": 1.75, "layer_gap_is_direct": false, "layer_least_direct_gap_eV": 2.03, "layer_valence_top_at": "a point 0.3 of the way from Γ to K", "layer_conduction_bottom_at": "Γ", "layer_band_gap_hse06_eV": 2.0, "layer_band_gap_with_spin_orbit_eV": 1.08, "layer_ionisation_energy_eV": 6.33, "layer_electron_affinity_eV": 4.58, "layer_magnetic_order": "none", "layer_thickness_between_outermost_nuclei_Å": 13.82, "layer_strain_when_freed_percent": -0.2, "layer_spacing_in_the_crystal_Å": 16.64, "shortest_contact_between_layers_Å": 3.72}, "structure": {"free_layer": {"layer_group_in_its_standard_setting": "p-3m1", "cell": {"a": 4.155, "b": 4.155, "gamma": 120.0}, "columns": ["element", "x", "y", "height_Å"], "atoms": [["Ca", 0.3333, 0.6667, -1.712], ["Ca", 0.6667, 0.3333, 1.712], ["Bi", 0.0, 0.0, -5.38], ["Bi", 0.0, 0.0, 5.38], ["Se", 0.3333, 0.6667, -6.912], ["Se", 0.6667, 0.3333, -3.408], ["Se", 0.0, 0.0, 0.0], ["Se", 0.3333, 0.6667, 3.408], ["Se", 0.6667, 0.3333, 6.912]], "relaxed_in": "r²SCAN+rVV10"}, "bulk_crystal": {"cell": {"a": 4.163, "c": 16.638}, "sites": [["Ca", "2d", "1/3", "2/3", 0.1027], ["Bi", "2c", 0, 0, 0.3227], ["Se", "1a", 0, 0, 0], ["Se", "2d", "1/3", "2/3", 0.4147], ["Se", "2d", "1/3", "2/3", 0.7955]], "relaxed_in": "r²SCAN+rVV10", "starting_structure": "a calculated one, made by putting other elements into a structure from the Materials Project or the Crystallography Open Database and relaxing it with the learned potential PET-OMat"}}, "ground_state": {"method": "r²SCAN+rVV10", "program": "dft", "energy_above_hull_meV_per_atom": 15, "magnetic_order": "none"}, "notes_on_the_results": {"notes": ["Where the edges lie is less sure than the gap, since other valleys may come close.", "In HSE06, by the DFT code, at the same positions and without spin–orbit coupling, the layer's gap is 2.00 eV, indirect by 0.28 eV. The crystal's gap in HSE06 is 1.44 eV.", "In the DFT code's r²SCAN+rVV10, the layer's gap is 1.08 eV with spin–orbit coupling and 1.75 eV without."]}, "run_times": {"this_property": ["r²SCAN+rVV10 single point, 8 runs (9 atoms): from 7 s (25 k-points, cell with vacuum) to 13 s (72 k-points) on 4 vCPUs (AMD EPYC), summing to 78 s.", "r²SCAN+rVV10 relaxation in a fixed cell, 3 runs (9 atoms, 36 k-points, cell with vacuum): from 15 s (4 steps) to 16 s (5 steps) on 4 vCPUs (AMD EPYC), summing to 46 s.", "r²SCAN+rVV10 single point with band energies, 4 runs (9 atoms, 36 k-points, cell with vacuum): from 11 s (bands at 14 k-points) to 18 s (bands at 27 k-points) on 4 vCPUs (AMD EPYC), summing to 56 s.", "HSE06 single point with band energies (9 atoms, 36 k-points, bands at 1 k-point, cell with vacuum): 36 s on 16 vCPUs (AMD EPYC).", "HSE06 single point (9 atoms, 98 k-points): 21 s on 16 vCPUs (AMD EPYC).", "r²SCAN+rVV10+SOC single point with band energies, 2 runs (9 atoms, 25 k-points, cell with vacuum): 12 s (bands at 10 k-points) and 12 s (with a search for the band edges over many further k-points) on 16 vCPUs (AMD EPYC).", "Together these used 34 vCPU-minutes."]}}